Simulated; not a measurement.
{"formula": "ThRh3", "space_group": "Pm-3m", "property": "relaxed structure and ground state", "method": {"name": "r²SCAN", "program": "VASP 6.6.1", "in_general": "The crystal is relaxed with density functional theory in VASP, a plane-wave PAW code, using r²SCAN, a meta-GGA functional, with spin. DFT starts from a learned potential's guess (PET-MAD or PET-OMat) where that lies near the starting structure, and from the starting structure too where the guess goes far. A few collinear magnetic orders are tried wherever a moment survives, and the relaxation keeps the starting symmetry unless such an order lowers it. All this is at 0 K, for perfectly ordered crystals, without zero-point energy, spin–orbit coupling, a Hubbard U or long-range dispersion forces. VASP gives the energies, forces and stresses, and our own optimiser moves the atoms and the cell, with the stress corrected for the finite cutoff."}, "notes": ["Thorium has no stable isotope, so this crystal is radioactive."], "values": {"volume_Å3_per_atom": 17.3, "density_g_per_cm3": 12.98, "formation_energy_eV_per_atom": -0.73, "cohesive_energy_eV_per_atom": 6.28, "band_gap_eV": 0.0, "magnetic_order": "none"}, "structure": {"cell": {"a": 4.105}, "sites": [["Th", "1a", 0, 0, 0], ["Rh", "3c", 0, 0.5, 0.5]], "relaxed_in": "r²SCAN", "starting_structure": "a measured one from the Crystallography Open Database", "before_relaxation": {"space_group": "Pm-3m", "cell": {"a": 4.146}, "sites": [["Th", "1a", 0, 0, 0], ["Rh", "3c", 0, 0.5, 0.5]]}}, "measured": ["Measured at an unlisted temperature: a = 4.146 Å (Murabayashi and Kleykamp, Journal of the Less-Common Metals 39, 235, 1975; COD 1522560). The relaxed volume is 2.9% smaller."], "notes_on_the_results": {"notes": ["Relaxed ThRh₃: space group Pm-3m, 4 atoms in the primitive cell, 17.30 Å³ per atom, 12.98 g/cm³", "Neighbours: Th has 12 Rh at 2.90 Å [cuboctahedron]. Rh has 4 Th at 2.90 Å and 8 Rh at 2.90 Å [cuboctahedron].", "Formation energy: −0.730 eV per atom, from fcc Th (space group Fm-3m) and fcc Rh (space group Fm-3m).", "Cohesive energy: 6.28 eV per atom, from free atoms. The elements' own are Th 5.92, Rh 5.42. These all leave out spin–orbit coupling, which usually lowers a free atom's energy more than a bound one's, and so would probably lower the crystal's cohesive energy. Th's measured enthalpy of sublimation is 6.2 eV (the OECD NEA's Chemical Thermodynamics). The method's error in an element's own can carry over to a compound's.", "Magnetism: no moments. No lower state came from starting with parallel spins.", "Band gap (r²SCAN): none, so it is a metal. The density of states at the Fermi level, averaged over about 0.1 eV, is 0.80 per eV per atom."]}, "run_times": {"this_calculation": ["VASP, r²SCAN single point, 3 runs (4 atoms, light settings): from 34 s (500 k-points) to 71 s (500 k-points, spin-polarised) on 4 vCPUs (Intel Xeon), summing to 2.5 min.", "The learned potential PET-OMat, finite-difference Hessian to precondition DFT's relaxation, 2 runs (4 atoms): 8 s each on 4 vCPUs (AMD EPYC).", "VASP, r²SCAN relaxation, 2 runs (4 atoms, 2 steps): 97 s (250 k-points) and 2.5 min (1,458 k-points) on 4 vCPUs (Intel Xeon).", "VASP, r²SCAN single point with band energies (4 atoms, 686 k-points, bands at 78 k-points): 2.9 min on 4 vCPUs (Intel Xeon).", "Together these used 39 vCPU-minutes."]}}